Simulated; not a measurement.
{"formula": "HfZrCu2Si4", "space_group": "P4mm", "property": "optical response and colour of a metal", "method": {"name": "r²SCAN", "program": "dft", "known_error": "In our tests on 21 metals, its reflectance near 633 nm missed the measured one by 4 percentage points in the median, but by 19 to 28 in copper, TiN and AuAl₂, and in an earlier test by 38 in VN."}, "notes": ["The spectrum is that of independent particles, without local fields or spin–orbit coupling. The free electrons' damping isn't calculated, but taken as 0.1 eV. The transitions between bands are smeared by 0.1 eV, and their lifetimes, which would smooth peaks and dips, are left out.", "A reflectance is a flat surface's at normal incidence, and the colour is that of its mirror reflection in daylight. They and ε are means over polarisations. The film is free-standing and has that mean ε, and the sunlight is AM1.5G. The sphere is far smaller than the wavelength, and a value for a range is a mean over photon energy.", "r²SCAN puts the filled d bands of Cu too high, so any transitions from them begin too low, in a true metal by some tenths of an eV.", "The lowest plasmon is taken as the first energy at which ε₁ rises through zero with an ε₂ under 2, or under 5 if that zero is sharp. The strongest peak of energy loss can lie far higher. Over 8 eV ε₁ often grazes zero, so the plasmon can be many eV wide, and another zero could have counted. Its energy hasn't been tested against measurement."], "structure": {"cell": {"a": 3.674, "c": 9.05}, "sites": [["Hf", "1a", 0, 0, 0], ["Zr", "1b", 0.5, 0.5, 0.4687], ["Cu", "2c", 0.5, 0, 0.7378], ["Si", "1a", 0, 0, 0.5701], ["Si", "1b", 0.5, 0.5, 0.9059], ["Si", "2c", 0.5, 0, 0.2325]], "relaxed_in": "r²SCAN", "starting_structure": "a calculated one from the Open Quantum Materials Database"}, "values": {"unscreened_plasma_energy_of_free_electrons_eV": 4.35, "least_unscreened_plasma_energy_over_polarisations_eV": 3.5, "polarisation_of_plasmon_and_onset": "across c", "lowest_plasmon_eV": 18.21, "interband_onset_eV": null, "reflectance_percent": {"450 nm": 50, "550 nm": 51, "633 nm": 55, "650 nm": 56}, "permittivity_at_633_nm": {"ε1": 1.6, "ε2": 23}, "interband_ε2": {"0.5 eV": 32, "0.75 eV": 22, "1 eV": 23, "1.25 eV": 22, "1.5 eV": 26, "2 eV": 22, "3 eV": 15, "5 eV": 13}, "colour_CIELAB": {"L*": 77, "a*": 1, "b*": 2, "C*": 2}, "sunlight_absorbed_by_an_opaque_piece_percent": 45, "daylight_through_a_10_nm_film_percent": 22, "width_of_hyperbolic_range_eV": 0.0, "absorption_of_a_small_sphere_in_water_um2_per_um3": {"400 to 700 nm": 13, "700 to 1350 nm": 4.8}, "mean_interband_ε2_from_800_to_2500_nm": 24}, "ground_state": {"method": "r²SCAN", "program": "dft", "energy_above_hull_meV_per_atom": 21, "magnetic_order": "none"}, "notes_on_the_results": {"notes": ["The free electrons' plasma energy is 4.35 eV (4.7 across c and 3.5 along c). The plasmon is given for light polarised across c, where the crystal conducts best. That polarisation's ε₁ first rises through zero at 1.00 eV, but with an ε₂ of 22 that is too damped to count as a plasmon. The lowest zero that is sharp, or has little loss, is the plasmon at 18.21 eV.", "For light polarised across c, the ε₂ of the transitions between bands is already over 1 at 0.3 eV, the lowest energy that is looked at, so no onset is given. A clear window, in which it stays under 1 just above the plasmon, is looked for only where the plasmon lies under 5 eV.", "At 633 nm, by axis, ε is −0.47 + 20i across c and 5.8 + 28i along c. Depending on the polarisation, it reflects 54% across c and 56% along c, a contrast of 2 points.", "The absorption of a small sphere of it in water has no strong, clear peak between 0.5 and 5 eV, but rises to 40 μm² per μm³ by 5 eV. The sphere's plasmon needs ε₁ near −3.5 and a small ε₂.", "From 2.34 eV to 2.98 eV, ε₁ is negative for one polarisation and positive for another, and that is the widest of several such stretches. But to count as hyperbolic it has to be larger in size than ε₂ in both, and no such range is 0.05 eV wide. Within that stretch it comes nearest at 2.60 eV, where ε is 4.7 + 16i across c and −3.7 + 19i along c."]}, "run_times": {"this_property": ["r²SCAN single point with independent-particle optics (8 atoms, 486 k-points, 95 bands, k·p interpolation between the k-points): 78 s on 4 vCPUs (AMD EPYC)."]}}